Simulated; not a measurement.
{"formula": "Sr2Au7Ga2", "space_group": "C2/m", "property": "orbital make-up of the electronic states", "method": {"name": "r²SCAN, with Löwdin's projections of the states", "program": "our DFT code", "known_error": "In our tests on 61 crystals, our DFT code and VASP agreed within 0.05 eV on a centre and 1 point on a share nine times in ten, but another choice of orbitals often changes a share by 10 to 60% of itself, and typically moves a centre by 0.1 eV, or by 0.3 for an early metal's d and 0.7 for a metal's p."}, "notes": ["Our DFT code projects the states on free atoms' orbitals, made orthogonal by Löwdin's method, and our own script averages over energy, so counts and shares are approximate.", "A shell's centre is the mean energy of the middle 80% of its filled states, over all its element's atoms, and its marks are the means around their 10% and 90% points. Its count includes its share of the bonds, so a formally empty shell has one too.", "Energies are from the Fermi level, and states are counted down to −12 eV, or −17 for Ga 4s and Ga 4p. A shell may have gaps between its marks, so its centre is a mean and needn't be a level. Weight in a distant band can pull a mark far out, and the centre too.", "Densities of states are of both spins, and are converged to about 5%, except beside narrow peaks and in dips. Those at the Fermi level are averaged over about 0.1 eV, so beside a steep edge they take in its tail.", "The rest of the states lies in shells that aren't named, such as most elements' outer s, or in no orbital, as between the atoms. Most metals' empty p shells aren't projected on, so their neighbours' counts and shares take in part of that weight.", "The empty d shell of Sr is projected on for the shares, and not for the counts.", "The d shell of Sr is wide enough to take in part of the neighbours' states, so its weight at the Fermi level can be too high.", "These states are calculated without spin–orbit coupling, which would split Au 5d."], "values": {"filled_shells": {"Au 5d": {"electrons_per_atom": 9.7, "centre_eV": -4.7, "lower_mark_eV": -6.2, "upper_mark_eV": -3.2}, "Ga 4s": {"electrons_per_atom": 1.5, "centre_eV": -6.63, "lower_mark_eV": -9.2, "upper_mark_eV": -1.3}, "Ga 4p": {"electrons_per_atom": 2.6, "centre_eV": -3.48, "lower_mark_eV": -6.8, "upper_mark_eV": -0.4}}, "states_at_the_fermi_level_per_eV_per_atom": 0.38, "mean_states_per_eV_per_atom_in_ranges_from_the_fermi_level": {"−1.5 to 0 eV": 0.31, "−0.3 to 0 eV": 0.37, "0 to 0.3 eV": 0.41, "0 to 1.5 eV": 0.38}, "shares_at_the_fermi_level_percent": {"Ga 4p": 32, "Sr 4d": 20, "Au 5d": 15, "Ga 4s": 4, "the rest": 29}, "states_at_the_fermi_level_per_eV_per_atom_of_its_element": {"Sr 4d": 0.42, "Au 5d": 0.09, "Ga 4s": 0.086, "Ga 4p": 0.69}}, "structure": {"cell": {"a": 10.762, "b": 8.942, "c": 5.545, "beta": 115.44}, "sites": [["Sr", "4g", 0, 0.2504, 0], ["Au", "2c", 0, 0, 0.5], ["Au", "4i", 0.2603, 0, 0.0021], ["Au", "8j", 0.1628, 0.2578, 0.6416], ["Ga", "4i", 0.2627, 0, 0.51]], "relaxed_in": "r²SCAN", "starting_structure": "a calculated one from the Alexandria database"}, "ground_state": {"method": "r²SCAN", "program": "our DFT code", "energy_above_hull_meV_per_atom": 79, "magnetic_order": "none"}, "notes_on_the_results": {"notes": ["Within 1.5 eV of the Fermi level the density of states, per eV and atom and averaged over about 0.1 eV, is highest (0.46) at +0.50 eV. Within 1.5 eV of the Fermi level it is lowest (0.23) at −1.25 eV."]}, "run_times": {"this_property": ["Our DFT code, r²SCAN single point with density of states, 2 runs (11 atoms, 252 k-points, 1,300-point k-mesh for the density of states): 39 to 64 s each on 16 vCPUs.", "Of these, the runs added for the analysis of the shells (methods run: r²SCAN) used 10 vCPU-minutes.", "Of these, the runs added for the analysis of the Fermi level (methods run: r²SCAN) used 17 vCPU-minutes.", "A calculation may also rest on runs that weren't added for it."]}}